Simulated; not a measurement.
{"material": "amorphous Si₅₀B₄₁Zr₉ oxide", "nominal_atomic_percent": {"B": 14.67, "O": 64.22, "Si": 17.89, "Zr": 3.22}, "how_its_cells_were_made": "The learned potential PET-MAD-S 1.6 cooled 6 melts of about 100 atoms (starting temperature 4200 to 4500 K) at 110 to 120 K/ps, with its pressure corrected to DFT's, to 45% of their starting temperature, and then to 300 K in a few ps. VASP, in r²SCAN+rVV10 without spin, then relaxed each glass's atoms and volume at 0 K. Springs kept the hot anions from pairing. So fast a quench leaves more disorder than a real glass has, and the composition may really crystallise or unmix.", "cell": "Number 6 of 6. One cell's values scatter about the glass's.", "atoms_in_the_cell": {"B": 14, "O": 63, "Si": 18, "Zr": 3}, "structure": {"method": "A learned potential's quench, last relaxed in r²SCAN+rVV10 by our DFT code.", "cubic_cell_side_angstrom": 11.056, "positions_angstrom": {"B": [[1.92, 1.49, 5.46], [9.6, 8.98, 10.12], [7.16, 9.48, 9.18], [1.15, 7.44, 7.26], [9.01, 9.59, 1.51], [9.63, 7.27, 5.01], [6.24, 10.87, 0.17], [6.08, 4.4, 10.11], [4.45, 5.9, 9.28], [1.85, 3.65, 1.55], [4.5, 6.61, 6.83], [7.69, 4.91, 6.73], [3.13, 0.8, 9.57], [9.39, 3.19, 7.46]], "O": [[6.64, 4.31, 6.11], [7.8, 4.05, 3.67], [3.26, 9.69, 1.69], [0.61, 3.29, 1.92], [3.58, 6.88, 3.63], [4.43, 10.33, 6.41], [0.79, 10.38, 1.01], [4.83, 3.7, 4.17], [5.74, 10.5, 1.37], [2.0, 2.39, 6.49], [6.78, 9.94, 10.39], [10.23, 2.28, 6.9], [1.19, 8.13, 2.22], [8.41, 8.86, 9.12], [9.4, 5.7, 9.46], [4.03, 6.33, 8.08], [4.97, 7.85, 6.56], [2.25, 10.8, 9.5], [7.37, 4.17, 10.47], [6.34, 6.32, 3.78], [2.13, 3.8, 0.21], [4.44, 5.67, 5.85], [1.9, 7.14, 6.16], [3.62, 1.26, 10.78], [10.38, 3.51, 4.39], [5.3, 8.05, 2.12], [8.59, 6.1, 2.25], [8.95, 9.0, 2.7], [6.21, 1.13, 10.87], [2.11, 8.51, 10.7], [11.04, 6.75, 7.44], [10.2, 10.25, 9.98], [5.13, 3.43, 10.25], [9.21, 2.52, 2.11], [6.43, 9.5, 8.04], [8.97, 1.63, 4.61], [9.4, 8.17, 6.0], [7.65, 6.11, 7.36], [0.98, 5.58, 9.58], [2.45, 9.46, 4.74], [8.71, 6.27, 4.82], [4.76, 10.18, 3.77], [9.21, 8.65, 0.45], [1.55, 8.48, 8.1], [4.91, 2.62, 1.68], [10.76, 7.29, 4.18], [10.43, 7.89, 9.6], [4.46, 3.21, 6.8], [9.24, 10.9, 1.24], [10.88, 6.4, 0.66], [9.9, 3.95, 0.07], [3.51, 5.71, 10.25], [4.0, 9.08, 8.79], [4.89, 5.28, 2.0], [3.54, 1.38, 8.41], [0.67, 1.23, 4.97], [5.76, 5.59, 9.53], [3.05, 0.91, 4.94], [10.81, 1.56, 0.11], [9.09, 3.1, 8.8], [2.76, 3.81, 2.54], [2.56, 3.78, 8.65], [8.87, 4.19, 6.71]], "Si": [[4.95, 2.12, 0.13], [5.09, 4.21, 5.7], [4.93, 9.21, 7.46], [2.28, 4.7, 9.94], [2.44, 9.19, 9.24], [10.4, 2.12, 5.3], [10.78, 6.38, 10.14], [9.0, 2.97, 3.64], [3.69, 10.48, 4.96], [10.57, 11.05, 0.27], [8.88, 4.2, 9.94], [5.01, 6.65, 2.9], [1.85, 9.15, 1.13], [10.4, 2.8, 1.06], [7.82, 5.68, 3.6], [3.15, 2.71, 7.59], [4.77, 9.58, 2.26], [4.38, 3.85, 2.61]], "Zr": [[10.08, 7.39, 2.16], [9.18, 7.33, 7.78], [1.9, 7.67, 4.27]]}}, "density": {"method": "The volume that VASP's r²SCAN+rVV10 gave after the learned potential's quench.", "known_error": "It was 4% from the measured density (root mean square) in 45 oxide glasses and dense films.", "g_per_cm3": 2.38}, "thermal_conductivity": {"method": "Calculated by the harmonic theory of Allen and Feldman, in r²SCAN+rVV10 without spin, by our plane-wave PAW DFT code. That relaxed the cell's atoms again at its volume, to 0.003 eV/Å, and found its force constants by perturbation theory, at 500 eV and Γ. They were interpolated to 4×4×4 wavevectors, with the long-ranged forces of the Born charges. A mode's diffusivity sums its couplings to the others by the heat flux, and we gave that sum's delta function a Gaussian's standard deviation of 1.7 meV, which is four spacings of the lower half of the modes. The modes have Bose–Einstein statistics, and the structure is frozen at every temperature. Anharmonicity, the long free paths of sound waves, any electrons' heat and a film's interfaces are left out.", "known_error": "It usually reads low, and it failed its check on films. For about 55 bulk oxide glasses at room temperature, it gave a median 0.8 of the measured value, and 0.65 to 1.1 for eight in ten. About a quarter of those were measured as diffusivities, which we multiplied by our own heat capacities. For 19 oxide and nitride films the median was 0.8 too, but that range was 0.5 to 1.6, and it predicted the changes between one laboratory's films no better than assuming none. In–Zn and In–Ga–Zn oxides read 0.45 to 0.75, and no oxide of Hf or Zr could be checked. Other temperatures are nearly unchecked, and the cold values can be much lower still, as Si₃N₄'s was at 100 K.", "at_300_k_w_per_m_k": 0.712, "along_x_y_and_z_at_300_k_w_per_m_k": [0.719, 0.611, 0.806], "by_temperature_w_per_m_k": {"100 K": 0.364, "150 K": 0.493, "200 K": 0.586, "250 K": 0.657, "300 K": 0.712, "400 K": 0.792, "500 K": 0.845, "600 K": 0.881}}, "dielectric_response": {"method": "Perturbation theory in r²SCAN+rVV10 by our DFT code, on a shifted 2×2×2 mesh, with the ions' part from the harmonic modes at Γ. One soft mode can dominate that part in a cell.", "known_error": "These weren't themselves checked against measurements. In 356 oxide cells both constants were a median 2% above those of a method in VASP, whose static constant erred by about 25% against measured oxides. That one was 1.6 to 1.8 times too high for five of nine films with much La or Zr, and only 0.4 to 0.6 of the four highest measured constants, those of Nb₂O₅, SrTa₂O₆, LaLuO₃ and a bismuth borate.", "electronic_dielectric_constant": 2.32, "static_dielectric_constant": 4.35, "mean_born_charges_e": {"B": 2.28, "O": -1.65, "Si": 3.31, "Zr": 4.18}}, "run_times": ["r²SCAN+rVV10 relaxation, perturbation theory with a field and Allen–Feldman sums in our DFT code (98 atoms): 362 s on 16 vCPUs (AMD EPYC)."]}